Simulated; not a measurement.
{"formula": "Pt", "space_group": "Fm-3m", "property": "the elastic constants, and the bulk, shear and Young's moduli, in a hybrid", "method": {"name": "small strains in a hybrid, starting from the crystal as relaxed in B3LYP", "program": "dft", "run_in": "B3LYP", "as_run": ["There are no reliable elastic constants in B3LYP. A cell's moments in r²SCAN differ between the two k-meshes, so it can't correct for the coarse k-mesh."], "in_general": "The crystal is strained slightly along each independent direction, in the hybrid that relaxed it and its own magnetic order. Each cell's atoms are relaxed on a coarse k-mesh, and r²SCAN's change of stress on a fine one corrects for that, except in a magnetic or correlated insulator, or where a strain nearly closes r²SCAN's gap. The moduli are Hill's means at 0 K. The DFT code relaxes the crystal and each strained cell's atoms, and gives the stresses. Our own scripts combine them and fit the constants."}, "caution": "Some of these results are doubtful; see the notes after them.", "structure": {"cell": {"a": 4.009}, "sites": [["Pt", "4a", 0, 0, 0]], "relaxed_in": "B3LYP", "starting_structure": "a measured one from the Crystallography Open Database"}, "values": {"bulk_modulus_in_GPa": null, "shear_modulus_in_GPa": null, "Young's_modulus_in_GPa": null}, "notes_on_the_results": {"notes": ["There are no reliable elastic constants in B3LYP. A cell's moments in r²SCAN differ between the two k-meshes, so it can't correct for the coarse k-mesh.", "A linear fit to the stresses all the same gives, in GPa, C₁₁ = 283, C₁₂ = 182, C₄₄ = 72.6 (atoms relaxed under strains of about 2%). Hill's mean of those gives a bulk modulus of 215 GPa and a shear modulus of 62.8 GPa. These numbers may be far off, and don't count as results."]}, "run_times": {"this_calculation": ["r²SCAN relaxation in a fixed cell for the elastic constants, 2 runs (1 atom, 29×29×29 k-mesh, spin-polarised, 1 step): 23 to 25 s each on 4 vCPUs.", "r²SCAN relaxation in a fixed cell for the elastic constants, 3 runs (1 atom, 29×29×29 k-mesh, spin-polarised, 1 step): 30 to 60 s each on 16 vCPUs (Intel Xeon), summing to 2.1 min.", "B3LYP relaxation in a fixed cell for the elastic constants, 3 runs (1 atom, 14×14×14 k-mesh, spin-polarised, 1 step): 54 s to 2.1 min each on 16 vCPUs, summing to 5.0 min.", "r²SCAN single point for the elastic constants, 15 runs (1 atom, spin-polarised): from 5 s (14×14×14 k-mesh) to 2.3 min (29×29×29 k-mesh) on 4 vCPUs, summing to 7.8 min.", "B3LYP single point for the elastic constants, 2 runs (1 atom, 16×16×16 k-mesh, spin-polarised): 4.9 to 9.7 min each on 16 vCPUs (Intel Xeon).", "Together these used 6.4 vCPU-hours."]}}